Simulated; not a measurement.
{"formula": "Cs2TcI2Br4", "space_group": "I4/mmm", "property": "orbital make-up of the electronic states", "method": {"name": "r²SCAN+rVV10, with Löwdin's projections of the states", "program": "our DFT code", "known_error": "In our tests on 61 crystals, our DFT code and VASP agreed within 0.05 eV on a centre and 1 point on a share nine times in ten, but another choice of orbitals often changes a share by 10 to 60% of itself, and typically moves a centre by 0.1 eV, or by 0.3 for an early metal's d and 0.7 for a metal's p."}, "notes": ["Our DFT code projects the states on free atoms' orbitals, made orthogonal by Löwdin's method, and our own script averages over energy, so counts and shares are approximate.", "A shell's centre is the mean energy of the middle 80% of its filled states, over all its element's atoms, and its marks are the means around their 10% and 90% points. Its count includes its share of the bonds, so a formally empty shell has one too.", "Energies are from the valence-band top, and states are counted down to −12 eV, or −17 for Cs 5p, I 5p and Br 4p. A shell may have gaps between its marks, so its centre is a mean and needn't be a level. Weight in a distant band can pull a mark far out, and the centre too.", "The shares of the highest filled and the lowest empty state are means over any states that are degenerate with them. Those within 0.3 eV can differ, since a flatter band nearby can outweigh that state.", "The rest of the states lies in shells that aren't named, such as most elements' outer s, or in no orbital, as between the atoms. Most metals' empty p shells aren't projected on, so their neighbours' counts and shares take in part of that weight.", "The empty d shell of Cs isn't projected on, so the other atoms' shares take in part of that weight.", "These states are calculated without spin–orbit coupling, which would split Br 4p, Cs 5p and I 5p.", "The remaining notes are on the crystal's structure and ground state.", "Without a U, the gap in r²SCAN+rVV10 of a compound with moments on an open d shell can be several times too narrow.", "With spin–orbit coupling a gap in r²SCAN+rVV10 is usually too narrow, so it needn't be nearer the real one than the gap without.", "r²SCAN+rVV10 can choose the wrong magnetic order, or give one to a crystal that really has none."], "values": {"filled_shells": {"Cs 5p": {"electrons_per_atom": 6.0, "centre_eV": -7.08, "lower_mark_eV": -7.2, "upper_mark_eV": -7.0}, "Tc 4d": {"electrons_per_atom": 5.4, "centre_eV": -2.86, "lower_mark_eV": -3.9, "upper_mark_eV": -0.6}, "I 5p": {"electrons_per_atom": 5.4, "centre_eV": -1.28, "lower_mark_eV": -3.2, "upper_mark_eV": -0.3}, "Br 4p": {"electrons_per_atom": 5.4, "centre_eV": -2.03, "lower_mark_eV": -3.8, "upper_mark_eV": -0.6}}, "shares_within_0.3_eV_of_the_valence_band_top_percent": {"I 5p": 64, "Br 4p": 32, "Tc 4d": 3, "the rest": 1}, "shares_within_0.3_eV_of_the_conduction_band_bottom_percent": {"Tc 4d": 78, "Br 4p": 13, "I 5p": 6, "the rest": 3}, "shares_of_the_highest_filled_state_percent": {"I 5p": 64, "Br 4p": 35}, "shares_of_the_lowest_empty_state_percent": {"Tc 4d": 81, "Br 4p": 13, "the rest": 6}}, "structure": {"cell": {"a": 7.836, "c": 10.555}, "sites": [["Cs", "4d", 0, 0.5, 0.25], ["Tc", "2a", 0, 0, 0], ["I", "4e", 0, 0, 0.2597], ["Br", "8h", 0.2281, 0.2281, 0]], "relaxed_in": "r²SCAN+rVV10", "starting_structure": "a calculated one from the Alexandria database"}, "ground_state": {"method": "r²SCAN+rVV10", "program": "our DFT code", "energy_above_hull_meV_per_atom": 7, "magnetic_order": "antiferromagnetic"}, "notes_on_the_results": {"notes": ["The highest energy at which Cs 5p holds most of the states is −6.96 eV, and the next band begins 2.50 eV above that."]}, "run_times": {"this_property": ["Our DFT code, r²SCAN+rVV10 single point with density of states (18 atoms, 48 k-points, 294-point k-mesh for the density of states, spin-polarised): 82 s on 16 vCPUs (Intel Xeon)."]}}